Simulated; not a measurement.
{"formula": "Fe2HfSn", "space_group": "Fm-3m", "property": "Bader charges", "method": {"name": "r²SCAN, with Bader's analysis of the density", "program": "our DFT code", "known_error": "In our tests on over 100 crystals, our DFT code's and VASP's mean charges of an element differed by 0.01 e in the median, and by about 0.3 e at most, in perchlorates, where our DFT code's match a calculation with all the electrons."}, "notes": ["A Bader charge is not an oxidation state: in a salt it's usually smaller, and in an alloy it also counts how the atoms share the space.", "Our own script averages the atoms' charges, and gives any maximum of the density on a bond between two like atoms of a non-metal or metalloid to those atoms.", "Electrons between the atoms, as in an electride, count as an atom's unless the density has a maximum there.", "The values leave out spin–orbit coupling.", "The remaining notes are on the crystal's structure and ground state.", "r²SCAN puts the magnetic metals Cr, Fe and Co too low in energy beside many of their compounds, so one that has been made can seem unstable, most of all where that element is among its competing phases. r²SCAN puts grey tin, the reference for Sn, about 0.1 eV per atom too far below white tin, the metal (against the real difference in Mehl et al., arXiv:2010.07168). So a metal's formation energy can be about 0.1 eV too high for each Sn atom, as our fit to measured intermetallics also finds, with a wide scatter. That changes its energy above the hull only where elemental Sn is a competing phase.", "r²SCAN can give a metal moments that are too large, or that the real one lacks, and can choose the wrong order."], "caution": "The crystal's structure or ground state is in some doubt; see the notes after the results.", "values": {"mean_charges_e": {"Fe": -0.47, "Hf": 1.25, "Sn": -0.3}, "mean_basin_volumes_Å3": {"Fe": 14.5, "Hf": 14.1, "Sn": 19.4}}, "structure": {"cell": {"a": 6.3}, "sites": [["Fe", "8c", 0.25, 0.25, 0.25], ["Hf", "4a", 0, 0, 0], ["Sn", "4b", 0.5, 0.5, 0.5]], "relaxed_in": "r²SCAN", "starting_structure": "a calculated one from the Open Quantum Materials Database"}, "ground_state": {"method": "r²SCAN", "program": "our DFT code", "energy_above_hull_meV_per_atom": 111, "magnetic_order": "antiferromagnetic"}, "notes_on_the_results": {"notes": ["The remaining notes are on the crystal's structure and ground state.", "In its magnetic order, a distortion strains the crystal by up to 1.2%, which is averaged out in the structure that is given."]}, "run_times": {"this_property": ["Our DFT code, r²SCAN single point with Bader charges (8 atoms, 720 k-points, spin-polarised): 51 s on 4 vCPUs (AMD EPYC)."]}}